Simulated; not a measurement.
{"material": "amorphous SiO₂/largely crystalline HfO₂ with an oxide layer of 75% Nd and 25% Dy", "family": "dipole layers between amorphous silica and largely crystalline hafnia", "design": {"dopant": "Dy", "codopant": "Nd", "share": 75}, "added_cations_1e14_per_cm2": {"Dy": 1.81, "Nd": 5.44}, "method": "Learned potentials made this structure. NEP89 quenched the two films, and PET-MAD relaxed them, and then, with every mass set to 25 u, melted the middle of the stack at 5000 K, held it at 3200 K for 4.5 ps, cooled it to 1400 K in 9 ps and then to 100 K, and relaxed it. r²SCAN in our DFT code at 500 eV (PAW, Γ point, dipole correction) then relaxed it for up to 12 steps, towards 0.12 eV/Å. Atoms tagged 0 stayed where the potentials put them, and those tagged 2 moved as one body. The undoped stacks' and crystalline oxides' values were calculated beforehand in our DFT code, with the same PAW files. A threshold shift is the vacuum step of a blank, which is the same stack with a layer of HfO₂, less this stack's. The learned potential is poor for open 4f shells, so it melted Y in place of Dy, and only the DFT relaxation tells the two apart. There Dy is trivalent, with its 4f electrons held in the core, so their levels are left out of the gap. The learned potential is poor for open 4f shells, so it melted La in place of Nd, and only the DFT relaxation tells the two apart. There Nd is trivalent, with its 4f electrons held in the core, so their levels are left out of the gap.", "check_against_measurements": "This method missed its check: for six elements, differences between mean shifts were 0.32 V off, where 0.25 was allowed and predicting no change gives 0.44. That supports a large change's direction, and not its size. The other quantities are unchecked. Measured with Dy alone, in other stacks: about −0.25 V from a 1 nm cap, of which an unknown share reached the interface (Van Elshocht et al., Journal of Vacuum Science and Technology B 27, 209, 2009). No measured shift was compared for Nd.", "limits": "There is no silicon channel, gate metal or fixed charge, and the layer was put at the interface by hand. The potentials have no explicit long-range electrostatics. PET-MAD's energies favour large dipoles more than r²SCAN's do, so it probably exaggerates differences between layers. The slab's free faces can set its gap. The melt's height is fixed by an assumed volume for each oxide, which the added thickness mostly repeats.", "note": "This is one small glass. Its step scatters from glass to glass by 0.6 to 1.2 V, depending on the layer, so only the mean of many is a prediction. A state's shares are as our DFT code divides it among the atoms, and another division would give other shares.", "caution": "Some of these results are doubtful; see the notes after them.", "zero_of_the_shifts": "The blank only adds HfO₂ to HfO₂, which should shift nothing, yet its vacuum step lies 0.26 ± 0.05 V from that of the stack with no layer, for an unknown cause. So the zero of these shifts is unsure by about that much, and those from the blank were mostly more negative than the measured ones.", "threshold_shift_of_all_cells_V": {"mean": -0.584, "standard_error": 0.072, "cells": 128, "mean_from_the_stack_with_no_layer": -0.319}, "r2SCAN": {"vacuum_step_hafnia_less_silica_eV": 0.19, "slab_gap_eV": 3.2, "highest_filled_state_shares": {"O": 0.95, "Si": 0.0, "Hf": 0.04, "Nd": 0.0, "Dy": 0.0}, "lowest_empty_state_shares": {"O": 0.58, "Si": 0.19, "Hf": 0.0, "Nd": 0.21, "Dy": 0.01}, "threshold_shift_V": -1.85, "largest_force_left_eV_per_angstrom": 0.101, "dopants": {"Dy": {"effective_coordination_number": 5.1, "oxygen_bond_angstrom": 2.251, "share_of_its_oxygens_on_Si": 0.11, "share_of_its_oxygens_on_Hf": 0.67}, "Nd": {"effective_coordination_number": 4.6, "oxygen_bond_angstrom": 2.329, "share_of_its_oxygens_on_Si": 0.48, "share_of_its_oxygens_on_Hf": 0.56}}, "Si_O_Si_bridges": 41, "oxygens_on_one_Si": 14, "O_O_bonds": 0}, "structure_from_the_learned_potentials": {"cell_angstrom": [10.5, 10.5, 29.0], "elements": "O O O O O O Si O O O O Si O Si O O O O O O Si Si O O O Si O O Si Si O O Si O O O Si Si O O O Si O Si O Si O O O O O Si Si Si O O Si Si O Si O Si O Si O O O Si O O O Si O Hf Hf O O Hf O Hf Hf O O Hf O O Hf O O O O O Hf Hf Hf O O O O O O Hf O Hf O O O Hf O Hf O Hf Hf Hf O O Hf O O O O O O Hf O O O O O O O O Hf O O O Hf Hf O O Hf Hf O O O Nd Nd O O Nd Nd Nd O O O Dy O O O O O O Nd Dy", "tags": "01110010100100101010101110010100001011001011010001100111001001001101110112221122112222222111111122212222122211122111112121111222112112212122211111111111111111111111", "positions_angstrom": [[5.513, 0.102, 5.331], [9.845, 0.77, 9.749], [1.952, 9.64, 12.484], [6.643, 6.482, 9.311], [1.048, 9.253, 6.095], [4.401, 6.578, 8.22], [4.349, 3.367, 9.502], [0.268, 1.223, 5.29], [3.549, 0.115, 10.355], [9.171, 1.807, 7.276], [7.974, 6.078, 5.162], [5.012, 0.487, 10.734], [6.774, 4.021, 6.14], [9.333, 6.546, 7.904], [7.442, 7.822, 11.368], [2.059, 8.61, 8.408], [4.952, 7.988, 10.543], [5.366, 3.629, 8.222], [9.245, 6.776, 9.523], [2.837, 3.448, 8.782], [5.409, 7.479, 9.056], [8.251, 4.642, 5.941], [4.214, 4.318, 10.842], [7.933, 5.073, 11.006], [6.278, 5.205, 14.073], [6.03, 10.327, 8.345], [4.247, 4.987, 6.177], [6.389, 0.146, 9.862], [10.263, 1.562, 8.429], [1.09, 5.77, 11.716], [8.074, 7.434, 7.349], [4.642, 2.486, 5.923], [9.298, 1.867, 5.656], [9.106, 3.44, 5.219], [6.898, 2.969, 15.527], [2.879, 0.58, 5.83], [5.942, 8.369, 11.788], [10.38, 4.66, 14.126], [4.71, 0.629, 7.805], [7.489, 8.835, 5.235], [7.483, 3.048, 12.938], [4.408, 0.924, 6.215], [10.337, 5.131, 12.546], [7.298, 3.919, 14.322], [7.22, 0.104, 7.292], [3.14, 3.833, 12.051], [5.75, 8.758, 8.108], [9.016, 5.047, 7.33], [2.831, 7.26, 6.274], [2.453, 7.71, 14.116], [10.415, 8.626, 13.969], [1.318, 0.357, 6.211], [1.547, 7.996, 7.001], [1.525, 3.67, 9.752], [0.614, 5.792, 15.034], [1.145, 5.207, 10.177], [7.268, 7.373, 5.916], [4.265, 6.544, 6.598], [5.525, 10.019, 12.058], [5.257, 3.793, 6.609], [1.049, 0.831, 7.748], [5.889, 6.721, 14.543], [5.643, 7.14, 5.955], [7.098, 10.354, 5.68], [5.141, 2.139, 10.42], [2.435, 5.245, 12.473], [0.276, 7.023, 7.284], [1.277, 8.346, 13.172], [3.537, 3.015, 13.355], [0.23, 3.054, 9.017], [8.124, 0.929, 5.018], [7.855, 6.54, 10.376], [5.633, 2.035, 20.227], [0.396, 1.908, 23.551], [0.397, 7.163, 23.549], [5.649, 3.062, 23.973], [9.159, 5.132, 20.26], [5.616, 3.365, 18.744], [9.15, 8.313, 23.974], [9.148, 9.748, 22.446], [0.414, 0.886, 19.929], [9.274, 1.94, 19.522], [2.142, 8.311, 23.976], [7.396, 7.165, 23.554], [7.396, 0.659, 21.965], [3.896, 0.659, 21.963], [2.147, 4.498, 22.453], [5.647, 8.313, 23.982], [9.147, 5.871, 23.923], [7.938, 7.354, 18.39], [7.18, 4.672, 18.253], [4.04, 4.646, 18.404], [3.889, 6.084, 19.804], [2.55, 6.568, 15.91], [7.267, 0.823, 19.825], [9.089, 9.955, 20.305], [7.4, 3.385, 22.158], [3.897, 5.91, 21.968], [0.4, 5.902, 21.97], [1.382, 2.303, 16.906], [0.398, 3.376, 22.16], [3.896, 7.161, 23.554], [5.644, 0.621, 23.92], [2.146, 9.746, 22.444], [5.66, 4.718, 20.365], [0.397, 8.626, 22.151], [2.149, 5.869, 23.924], [5.648, 4.502, 22.448], [4.544, 6.922, 15.438], [3.912, 0.687, 19.742], [4.052, 2.116, 18.189], [5.646, 9.75, 22.45], [9.15, 4.5, 22.452], [7.292, 5.972, 19.745], [2.202, 4.666, 20.278], [0.061, 7.582, 18.849], [2.313, 2.803, 15.095], [5.62, 10.06, 20.307], [2.145, 3.058, 23.981], [2.007, 2.026, 19.708], [3.897, 3.384, 22.163], [7.069, 7.362, 15.402], [2.224, 7.23, 20.092], [2.348, 3.48, 18.29], [3.697, 9.761, 18.285], [9.146, 0.618, 23.918], [3.898, 8.633, 22.165], [0.396, 0.652, 21.966], [9.305, 1.566, 16.188], [3.325, 7.073, 17.814], [7.396, 5.912, 21.97], [0.626, 4.685, 18.22], [9.095, 8.973, 18.5], [9.147, 3.061, 23.978], [5.645, 5.871, 23.922], [7.054, 2.036, 18.1], [7.397, 1.915, 23.547], [2.032, 8.589, 18.574], [7.396, 8.633, 22.163], [2.145, 0.616, 23.916], [3.896, 1.911, 23.549], [0.538, 5.888, 19.844], [2.126, 9.99, 20.325], [9.133, 9.384, 16.513], [7.305, 10.031, 18.245], [9.376, 7.356, 15.588], [7.839, 2.939, 10.874], [1.018, 7.386, 11.791], [8.812, 4.646, 14.663], [3.894, 9.764, 14.24], [5.589, 8.369, 17.539], [9.139, 3.361, 17.604], [0.61, 3.24, 14.23], [5.565, 10.021, 15.7], [2.375, 0.777, 14.988], [7.27, 0.825, 16.286], [5.55, 7.695, 13.198], [2.742, 4.489, 16.129], [1.999, 2.975, 11.166], [1.436, 8.212, 16.562], [0.477, 10.173, 18.295], [5.566, 7.151, 19.572], [1.44, 9.778, 10.178], [0.466, 0.214, 16.136]]}, "structure_after_r2SCAN": {"cell_angstrom": [10.5, 10.5, 29.0], "elements": "O O O O O O Si O O O O Si O Si O O O O O O Si Si O O O Si O O Si Si O O Si O O O Si Si O O O Si O Si O Si O O O O O Si Si Si O O Si Si O Si O Si O Si O O O Si O O O Si O Hf Hf O O Hf O Hf Hf O O Hf O O Hf O O O O O Hf Hf Hf O O O O O O Hf O Hf O O O Hf O Hf O Hf Hf Hf O O Hf O O O O O O Hf O O O O O O O O Hf O O O Hf Hf O O Hf Hf O O O Nd Nd O O Nd Nd Nd O O O Dy O O O O O O Nd Dy", "tags": "01110010100100101010101110010100001011001011010001100111001001001101110112221122112222222111111122212222122211122111112121111222112112212122211111111111111111111111", "positions_angstrom": [[5.513, 0.102, 5.331], [9.864, 0.748, 9.732], [1.819, 9.774, 12.338], [6.626, 6.495, 9.295], [1.048, 9.253, 6.095], [4.401, 6.578, 8.22], [4.346, 3.405, 9.5], [0.268, 1.223, 5.29], [3.559, 0.213, 10.315], [9.171, 1.807, 7.276], [7.974, 6.078, 5.162], [5.02, 0.555, 10.72], [6.774, 4.021, 6.14], [9.333, 6.546, 7.904], [7.411, 7.841, 11.347], [2.059, 8.61, 8.408], [4.92, 8.032, 10.515], [5.366, 3.629, 8.222], [9.217, 6.769, 9.517], [2.837, 3.448, 8.782], [5.394, 7.488, 9.057], [8.251, 4.642, 5.941], [4.194, 4.388, 10.795], [7.864, 5.066, 10.974], [6.202, 5.248, 13.881], [6.03, 10.327, 8.345], [4.247, 4.987, 6.177], [6.398, 0.199, 9.844], [10.263, 1.562, 8.429], [1.058, 5.877, 11.552], [8.074, 7.434, 7.349], [4.642, 2.486, 5.923], [9.298, 1.867, 5.656], [9.106, 3.44, 5.219], [6.837, 3.112, 15.451], [2.879, 0.58, 5.83], [5.913, 8.408, 11.755], [10.305, 4.738, 13.904], [4.71, 0.629, 7.805], [7.489, 8.835, 5.235], [7.403, 3.008, 12.886], [4.408, 0.924, 6.215], [10.277, 5.232, 12.328], [7.228, 3.99, 14.193], [7.22, 0.104, 7.292], [3.101, 3.954, 11.994], [5.75, 8.758, 8.108], [9.016, 5.047, 7.33], [2.831, 7.26, 6.274], [2.384, 7.858, 13.942], [10.286, 8.688, 13.737], [1.318, 0.357, 6.211], [1.547, 7.996, 7.001], [1.505, 3.723, 9.703], [0.524, 5.892, 14.782], [1.147, 5.283, 10.02], [7.268, 7.373, 5.916], [4.265, 6.544, 6.598], [5.512, 10.07, 12.022], [5.257, 3.793, 6.609], [1.049, 0.831, 7.748], [5.823, 6.741, 14.437], [5.643, 7.14, 5.955], [7.098, 10.354, 5.68], [5.182, 2.207, 10.42], [2.392, 5.378, 12.35], [0.276, 7.023, 7.284], [1.183, 8.451, 13.0], [3.527, 3.132, 13.275], [0.227, 3.053, 8.985], [8.124, 0.929, 5.018], [7.825, 6.538, 10.373], [5.37, 2.099, 19.927], [0.149, 1.976, 23.255], [0.15, 7.231, 23.254], [5.402, 3.13, 23.677], [8.904, 5.183, 19.962], [5.375, 3.431, 18.442], [8.903, 8.381, 23.678], [8.9, 9.816, 22.15], [0.185, 0.949, 19.646], [9.073, 2.03, 19.232], [1.894, 8.379, 23.68], [7.149, 7.233, 23.258], [7.149, 0.727, 21.669], [3.649, 0.727, 21.667], [1.9, 4.566, 22.157], [5.4, 8.381, 23.686], [8.9, 5.939, 23.627], [7.66, 7.471, 18.185], [6.937, 4.752, 17.965], [3.789, 4.706, 18.143], [3.647, 6.152, 19.532], [2.436, 6.621, 15.702], [7.015, 0.888, 19.552], [8.859, 10.039, 20.012], [7.153, 3.453, 21.862], [3.649, 5.978, 21.672], [0.152, 5.97, 21.674], [1.189, 2.345, 16.643], [0.151, 3.444, 21.864], [3.649, 7.229, 23.258], [5.396, 0.689, 23.624], [1.898, 9.814, 22.148], [5.419, 4.771, 20.069], [0.149, 8.694, 21.855], [1.902, 5.937, 23.628], [5.401, 4.57, 22.152], [4.47, 6.898, 15.318], [3.67, 0.756, 19.44], [3.811, 2.182, 17.872], [5.399, 9.818, 22.154], [8.903, 4.568, 22.156], [7.038, 6.033, 19.477], [1.935, 4.724, 19.974], [-0.201, 7.621, 18.529], [2.187, 2.834, 14.913], [5.388, 10.116, 19.993], [1.897, 3.126, 23.685], [1.788, 2.076, 19.433], [3.65, 3.452, 21.868], [7.03, 7.362, 15.262], [1.953, 7.28, 19.804], [2.098, 3.555, 18.042], [3.482, 9.811, 18.003], [8.898, 0.686, 23.622], [3.65, 8.701, 21.869], [0.149, 0.72, 21.67], [9.135, 1.641, 15.952], [3.149, 7.158, 17.576], [7.148, 5.98, 21.674], [0.342, 4.727, 17.917], [8.867, 9.048, 18.23], [8.9, 3.129, 23.682], [5.398, 5.939, 23.626], [6.84, 2.094, 17.852], [7.15, 1.983, 23.251], [1.806, 8.645, 18.311], [7.149, 8.701, 21.867], [1.898, 0.684, 23.62], [3.648, 1.979, 23.253], [0.267, 5.937, 19.543], [1.889, 10.044, 20.028], [8.944, 9.462, 16.242], [7.084, 10.104, 17.955], [9.333, 7.443, 15.379], [7.777, 2.931, 10.838], [0.984, 7.493, 11.606], [8.745, 4.727, 14.463], [3.774, 9.831, 14.055], [5.412, 8.447, 17.355], [8.84, 3.424, 17.374], [0.531, 3.312, 13.958], [5.424, 10.03, 15.486], [2.266, 0.819, 14.778], [7.117, 0.857, 16.051], [5.452, 7.743, 13.128], [2.555, 4.55, 15.904], [1.949, 3.081, 11.138], [1.199, 8.197, 16.315], [0.268, 10.227, 18.015], [5.314, 7.215, 19.347], [1.461, 9.892, 10.106], [0.282, 0.308, 15.883]]}, "notes_on_the_results": {"known_limit": "Where our DFT code holds a lanthanide's 4f shell in the core, it uses pslibrary's PAW files with an added f projector. That projector was set by agreement with VASP, so a repeat in VASP isn't wholly independent. "}, "run_times": ["melt and quench of 2 cells with the learned potential PET-MAD, 64 runs (164 atoms): 2,217 to 6,336 s each on 4 vCPUs (AMD EPYC, Intel Xeon).", "r²SCAN relaxation in our DFT code, 128 runs (164 atoms): 153 to 1,060 s each on 16 vCPUs (AMD EPYC, Intel Xeon).", "HSE06 single point in our DFT code, 4 runs (164 atoms): 430 to 1,171 s each on 16 vCPUs (AMD EPYC, Intel Xeon)."]}